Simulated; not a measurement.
{"formula": "CsTl2MnBr5", "space_group": "I4/mcm", "property": "effective masses", "method": {"name": "r²SCAN+U+rVV10 without spin–orbit coupling or phonons, as the bare bands' conductivity masses, averaged over each edge's carriers at 300 K", "program": "The DFT code and BoltzTraP2 26.3.1", "known_error": "We have no test on magnets, whose masses depend strongly on the functional and the U."}, "notes": ["A carrier's mass is the harmonic mean over directions.", "The distance to the next band is the least at one k-point, among the states within 0.1 eV of the edge.", "Spin–orbit coupling on its heavy atoms can change the masses markedly.", "Spin–orbit coupling splits a degenerate valence top, and can make the holes' density-of-states mass lighter.", "The moments are held in their order, which a real crystal may have lost at 300 K. Another order, even of nearly the same energy, can halve or double a heavy mass.", "These masses can depend strongly on the U, and with the same U two codes differed by a quarter in one of our tests. Real carriers in such a crystal may hop as small polarons, which are left out.", "Coordinates of k are in the reciprocal axes of the conventional cell.", "The remaining notes are on the crystal's structure and ground state.", "In our tests on five chlorides and bromides, the gap in r²SCAN with a U was up to 1.5 eV too narrow.", "With spin–orbit coupling a gap in r²SCAN+U+rVV10 is usually too narrow, so it needn't be nearer the real one than the gap without.", "r²SCAN+U+rVV10 can choose the wrong magnetic order, or give one to a crystal that really has none."], "values": {"electron_mass_mₑ": 0.97, "electron_masses_by_direction_mₑ": {"in the ab plane": 0.79, "along c": 1.8}, "electron_density_of_states_mass_mₑ": 0.93, "effective_density_of_conduction_states_at_300_K_per_cm3": 2.3e+19, "conduction_bottom_at": "zone-boundary point k = (0, 0, 1)", "distance_to_the_next_conduction_band_of_its_spin_eV": 0.25, "hole_mass_mₑ": 1.6, "hole_masses_by_direction_mₑ": {"in the ab plane": 1.1, "along c": 14}, "hole_density_of_states_mass_mₑ": 8.7, "effective_density_of_valence_states_at_300_K_per_cm3": 6.4e+20, "valence_top_at": "zone-boundary point k = (0, 0, 1)", "distance_to_the_next_valence_band_of_its_spin_eV": 0.0}, "structure": {"cell": {"a": 8.842, "c": 15.357}, "sites": [["Cs", "4a", 0, 0, 0.25], ["Tl", "8h", 0.1552, 0.6552, 0], ["Mn", "4b", 0, 0.5, 0.25], ["Br", "4c", 0, 0, 0], ["Br", "16l", 0.1548, 0.6548, 0.353]], "relaxed_in": "r²SCAN+U+rVV10 (U = 1.7 eV on Mn)", "starting_structure": "a calculated one from the Alexandria database"}, "ground_state": {"method": "r²SCAN+U+rVV10", "program": "dft", "energy_above_hull_meV_per_atom": 23, "magnetic_order": "antiferromagnetic"}, "notes_on_the_results": {"notes": ["Two bands of one spin meet at the valence top, to within 5 meV."]}, "run_times": {"this_property": ["r²SCAN+U+rVV10 single point with band energies, 7 runs (18 atoms, 75 k-points, spin-polarised): from 19 s (bands at 1 k-point) to 5.2 min (bands at 320 k-points) on 16 vCPUs (Intel Xeon), summing to 19 min.", "BoltzTraP2, band interpolation and Boltzmann transport (18 atoms, 16 bands, 516 irreducible k-points): 11 s on 4 vCPUs (AMD EPYC).", "Together these used 5.2 vCPU-hours."]}}